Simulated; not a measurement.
{"formula": "Rb2TlAg2Br7", "space_group": "I4/mmm", "property": "optical response and colour of a metal", "method": {"name": "r²SCAN+rVV10", "program": "dft", "known_error": "In our tests on 21 metals, its reflectance near 633 nm missed the measured one by 4 percentage points in the median, but by 19 to 28 in copper, TiN and AuAl₂, and in an earlier test by 38 in VN."}, "notes": ["The spectrum is that of independent particles, without local fields or spin–orbit coupling. The free electrons' damping isn't calculated, but taken as 0.1 eV. The transitions between bands are smeared by 0.1 eV, and their lifetimes, which would smooth peaks and dips, are left out.", "A reflectance is a flat surface's at normal incidence, and the colour is that of its mirror reflection in daylight. They and ε are means over polarisations. The film is free-standing and has that mean ε, and the sunlight is AM1.5G. The sphere is far smaller than the wavelength, and a value for a range is a mean over photon energy. The dip is the lowest clear local minimum from 390 to 750 nm, and its place is only rough.", "The lowest plasmon is taken as the first energy at which ε₁ rises through zero with an ε₂ under 2, or under 5 if that zero is sharp. The strongest peak of energy loss can lie far higher."], "caution": "The crystal's structure or ground state is in some doubt; see the notes after the results.", "structure": {"cell": {"a": 5.308, "c": 27.083}, "sites": [["Rb", "4e", 0, 0, 0.1783], ["Tl", "2a", 0, 0, 0], ["Ag", "4e", 0, 0, 0.4022], ["Br", "2b", 0, 0, 0.5], ["Br", "4e", 0, 0, 0.3033], ["Br", "8g", 0, 0.5, 0.0911]], "relaxed_in": "r²SCAN+rVV10", "starting_structure": "a calculated one from the Alexandria database"}, "values": {"unscreened_plasma_energy_of_free_electrons_eV": 2.42, "least_unscreened_plasma_energy_over_polarisations_eV": 0.28, "polarisation_of_plasmon_and_onset": "across c", "lowest_plasmon_eV": 1.58, "interband_onset_eV": null, "width_of_clear_window_above_plasmon_eV": 0.0, "reflectance_percent": {"450 nm": 4, "550 nm": 3, "633 nm": 21, "650 nm": 25}, "permittivity_at_633_nm": {"ε1": 0.12, "ε2": 1.1}, "dip_in_reflectance": {"wavelength_nm": 510, "reflectance_percent": 3}, "interband_ε2": {"0.5 eV": 5.6, "0.75 eV": 6.1, "1 eV": 7.2, "1.25 eV": 5.8, "1.5 eV": 2.7, "2 eV": 0.9, "3 eV": 0.21, "5 eV": 1.3}, "colour_CIELAB": {"L*": 27, "a*": 33, "b*": 6, "C*": 33}, "sunlight_absorbed_by_an_opaque_piece_percent": 68, "daylight_through_a_10_nm_film_percent": 92, "width_of_hyperbolic_range_eV": 0.47, "absorption_of_a_small_sphere_in_water_um2_per_um3": {"400 to 700 nm": 8.9, "700 to 1350 nm": 29}, "mean_interband_ε2_from_800_to_2500_nm": 5.6}, "ground_state": {"method": "r²SCAN+rVV10", "program": "dft", "energy_above_hull_meV_per_atom": 34, "magnetic_order": "none"}, "notes_on_the_results": {"notes": ["The free electrons' plasma energy is 2.42 eV (3.0 across c and 0.3 along c). The plasmon is given for light polarised across c, where the crystal conducts best. With the transitions between bands, the lowest plasmon lies at 1.58 eV, where that polarisation's ε₁ rises through zero and ε₂, with the free electrons' part, is 1.7. By axis, the lowest plasmons are: 1.58 eV across c and 2.03 eV along c.", "Up to 8 eV, the mean ε₂ of the transitions between bands has local peaks of 7.1 at 1.0 eV and 5.4 at 6.0 eV. For light polarised across c, the ε₂ of the transitions between bands is already over 1 at 0.3 eV, the lowest energy that is looked at, so no onset is given. But it falls under 1 higher up. Counting only energies below 5 eV, it stays there longest from 2.03 eV, and that stretch ends at 4.59 eV. It is over 1 at the plasmon, so no clear window, in which it would stay under 1, opens there.", "At 633 nm, by axis, ε is 0.47 + 1.3i across c and −0.59 + 0.67i along c. Depending on the polarisation, it reflects 11% across c and 42% along c, a contrast of 31 points.", "Between 0.5 and 5 eV, a small sphere of it in water absorbs with its most prominent peak at 1.12 eV, where its cross-section for each volume is 64 μm² per μm³ and ε is −3.4 + 1.3i for the polarisation that absorbs most. The sphere's plasmon needs ε₁ near −3.5 and a small ε₂.", "From 0.3 eV, the lowest energy that is looked at, to 0.77 eV the crystal is hyperbolic: ε₁ is negative for one polarisation and positive for another, and in both larger in size than ε₂. The loss matters least at 0.52 eV, where ε is −31 + 11i across c and 19 + 6.5i along c. Its upper end is set by the positive ε₁, and just beyond it ε is 15 + 15i along c.", "The remaining notes are on the crystal's structure and ground state.", "In our runs, under 1% of the halogen-rich crystals that began from a measured structure were metals without moments. So the real crystal may distort, split its valences or take moments, and have a gap, though HSE06 seldom opened one in such a metal's own structure."]}, "run_times": {"this_property": ["r²SCAN+rVV10 single point with independent-particle optics (12 atoms, 243 k-points, 162 bands, k·p interpolation between the k-points): 30 s on 16 vCPUs (Intel Xeon)."]}}